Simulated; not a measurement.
{"formula": "Ba2CoPdN", "space_group": "P4/mmm", "property": "magnetic ground state among collinear orders", "method": {"name": "r²SCAN", "program": "dft", "known_error": "On metals of V to Ni other than oxides and halides in our tests, it told rightly whether a magnet has a net moment or is an antiferromagnet in 82 of 96, made strong magnets' net moments 14% too large on average, and gave moments to 13 of 22 that have no magnetic order. Its competing phases and elements may have used any of our builds. Put on one zero, their energies agreed within 0.13 meV per atom in nine of ten, but about one magnetic run in fifty ended in another state."}, "notes": ["The moments are spins alone, and a site's is that within a sphere whose radius is about 0.4 of its atom's shortest bond.", "Plain r²SCAN's moments in the antiferromagnetic metals that we tested were about right where the measured ones are large, but 1 to 2 μB too high where those are about 2 μB or less. Plain r²SCAN also gives moments, small or large, to many metals that have no magnetic order."], "caution": "Some of these results are doubtful; see the notes after them.", "structure": {"cell": {"a": 5.721, "c": 3.559}, "sites": [["Ba", "2e", 0, 0.5, 0.5], ["Co", "1a", 0, 0, 0], ["Pd", "1c", 0.5, 0.5, 0], ["N", "1b", 0, 0, 0.5]], "relaxed_in": "r²SCAN", "starting_structure": "a calculated one from the Alexandria database"}, "values": {"magnetic_order": "antiferromagnetic", "kind_of_order_is_decided_in_this_method": true, "net_moment_μB_per_formula_unit": 0.0, "site_moments_μB": {"Co": [1.4, -1.4]}, "list_of_orders": [{"order": "the ground state's order (spins opposed in all of the Co–Co pairs at 3.56 Å and half at 5.72 Å)", "energy_meV_per_magnetic_atom": -359}, {"order": "spins opposed in all of the Co–Co pairs at 3.56 Å and none at 5.72 Å", "energy_meV_per_magnetic_atom": -358}, {"order": "spins opposed in all of the Co–Co pairs at 3.56 Å and all at 5.72 Å", "energy_meV_per_magnetic_atom": -351}, {"order": "spins opposed in none of the Co–Co pairs at 3.56 Å and half at 5.72 Å (0.3 μB on Co)", "energy_meV_per_magnetic_atom": -0.6}, {"order": "parallel spins (0.3 μB on Co)", "energy_meV_per_magnetic_atom": 0}]}, "ground_state": {"method": "r²SCAN", "program": "dft", "energy_above_hull_meV_per_atom": 60}, "notes_on_the_results": {"notes": ["By their coarse meshes of k-points, the list's energies can be several meV off.", "Spins are opposed in all of the Co–Co pairs at 3.56 Å. The spins form alternating (101) layers, 3.0 Å apart. The pairs that N bridges at over 140° are Co–N–Co at 3.56 Å (180°), all opposed.", "This is the lowest state found from 15 collinear starts. The list's distances and energies, per Co, are from rougher runs with fewer k-points, on one structure close to the final one. With the two compared states relaxed and with the full k-points, this state lies 336 meV per Co below parallel spins. The list leaves out further states, from +0.6 up."]}}